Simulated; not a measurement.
{"formula": "ZrNiIn5", "space_group": "P4/mmm", "property": "Bader charges", "method": {"name": "r²SCAN, with Bader's analysis of the density", "program": "our DFT code", "known_error": "In our tests on over 100 crystals, our DFT code's and VASP's mean charges of an element differed by 0.01 e in the median, and by about 0.3 e at most, in perchlorates, where our DFT code's match a calculation with all the electrons."}, "notes": ["Sites are numbered by element in the order of the structure's list, and are given only where an element's atoms differ by 0.05 e or more.", "A Bader charge is not an oxidation state: in a salt it's usually smaller, and in an alloy it also counts how the atoms share the space.", "Our own script averages the atoms' charges, and gives any maximum of the density on a bond between two like atoms of a non-metal or metalloid to those atoms.", "Electrons between the atoms, as in an electride, count as an atom's unless the density has a maximum there."], "values": {"mean_charges_e": {"Zr": 1.2, "Ni": -0.48, "In": -0.14}, "charges_of_unlike_sites_e": {"In1": -0.39, "In2": -0.08}, "mean_basin_volumes_Å3": {"Zr": 17.4, "Ni": 15.2, "In": 23.0}}, "structure": {"cell": {"a": 4.487, "c": 7.328}, "sites": [["Zr", "1a", 0, 0, 0], ["Ni", "1b", 0, 0, 0.5], ["In", "1c", 0.5, 0.5, 0], ["In", "4i", 0, 0.5, 0.3007]], "relaxed_in": "r²SCAN", "starting_structure": "a calculated one from the Alexandria database"}, "ground_state": {"method": "r²SCAN", "program": "our DFT code", "energy_above_hull_meV_per_atom": 52, "magnetic_order": "none"}, "run_times": {"this_property": ["Our DFT code, r²SCAN single point with Bader charges (7 atoms, 576 k-points): 22 s on 4 vCPUs (AMD EPYC)."]}}